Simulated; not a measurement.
{"molecule": "Mn(CF3)(CO)4", "what": "The cross section and rate for the ionisation of tetracarbonyl(trifluoromethyl)manganese by electrons, with its polarisability, in the gas", "formula": "C5F3MnO4", "ligands": {"CF3": "trifluoromethyl", "CO": "carbonyl"}, "about": "Each species is calculated as one molecule in vacuum, in its lowest form found. Molecules are chosen to fill series, and some have never been made.", "series": ["The ions of Mn(CO)4X, in the gas"], "method": {"structure": "The lowest form found of the neutral, a singlet, from starts that the learned potential OrbMol-v2 proposed. It was relaxed in ωB97X-D3(BJ), in PySCF.", "cross_section": "The binary-encounter-Bethe (BEB) model of Kim and Rudd (Phys. Rev. A 50, 3954), a formula with no fitted constant, on the binding and kinetic energies of Hartree–Fock orbitals from PySCF 2.15.1. Those are in def2-TZVP. The level with the largest share (52%) of the orbital that ωB97X-D3(BJ)'s ion lacks is moved to ωB97M-V's vertical ionisation energy, as is any that lies above that, and the others keep Hartree–Fock's energies, which are often too deep. The rates depend strongly on those levels, so they're rougher than the peak. It's the total over all the ions that a collision gives, but leaves out excitation followed by autoionisation. Orbitals of like energies are listed together. Atoms beyond Ne have that basis uncontracted, and SBKJC core potentials, after Huo and Kim (Chem. Phys. Lett. 319, 576). Ionisation from those cores is left out.", "on_G₀W₀'s_levels": "The same sum, on ωB97X-D3(BJ)'s orbitals in that basis, with their binding energies from PySCF's G₀W₀ (density-fitted, by analytic continuation), and with no level moved. Each estimates a band of the photoelectron spectrum, without spin–orbit coupling, though beyond about 20 eV a real band often breaks up into satellites. Levels that DFT puts deeper than 40 eV only keep DFT's energies, and are marked so. A level's make-up is Löwdin's, in the free atoms' orbitals.", "dipole_and_polarisability": "ωB97M-V without its VV10 term, in PySCF, with all electrons in x2c-TZVPPall and diffuse functions. The polarisability is the electronic part alone, from the dipole in small static fields."}, "checks_against_measurements": ["On 1 measured peak cross section of a transition metal's compound, BEB on Hartree–Fock's levels is off by 0.30 Å² (2.0%), but that is too few to judge. BEB on G₀W₀'s levels is off by 9.7%.", "The rates, and the cross sections away from the peak, aren't checked.", "On 23 measured first photoelectron bands of transition metals' compounds (mostly closed shells), G₀W₀ is off by a mean of 0.25 eV (2.6%) and at most 0.7 eV, which passes the limit of 5% that was set beforehand. Their deeper levels aren't checked.", "On 16 measured polarisabilities (of hydrides, halides, three metallocenes and OsO4), ωB97M-V is off by a mean of 0.31 Å³ (3.6%), which passes the limit of 6% that was set beforehand, as do its trends. It had no case like this one, so this counts as unchecked."], "vertical_ionisation_energy_eV": {"ωB97M-V": 8.85, "PBE0-D3(BJ)": 8.96, "r²SCAN-D4": 9.15, "B2GP-PLYP-D3(BJ)": 9.73}, "Hartree–Fock_orbitals_[binding_eV,kinetic_eV,electrons]": [[11.3, 90.3, 2, "moved to the ionisation energy"], [11.6, 127.5, 2], [12.1, 108.5, 2], [12.1, 133.8, 2], [16.9, 79.9, 4], [16.9, 88.4, 2], [17.3, 59.8, 4], [17.4, 71.1, 2], [18.1, 56.1, 8], [18.4, 78.2, 2], [18.5, 67.3, 4], [18.7, 54.0, 6], [19.8, 56.8, 2], [20.8, 67.6, 2], [21.2, 73.1, 4], [22.6, 71.0, 6], [23.6, 58.6, 2], [25.2, 76.8, 2], [41.9, 77.9, 8], [43.3, 105.5, 4], [45.7, 92.6, 2], [67.9, 93.1, 6], [105.6, 50.9, 2], [310.4, 436.2, 10], [563.0, 794.4, 8], [715.7, 1013.4, 6]], "BEB_cross_section_Å²": {"10 eV": 0.0955, "12 eV": 0.282, "15 eV": 0.82, "20 eV": 2.33, "30 eV": 7.43, "50 eV": 13.2, "70 eV": 15.7, "100 eV": 16.8, "200 eV": 15.4, "500 eV": 10.1, "1000 eV": 6.46}, "its_peak": {"eV": 112, "Å²": 16.9}, "BEB_rate_coefficient_for_Maxwellian_electrons_m³_per_s": {"kT = 2 eV": {"value": 1.7e-16, "with_the_methods'_highest_and_lowest_ionisation_energies": [1.2e-16, 1.7e-16]}, "kT = 3 eV": {"value": 1.4e-15, "with_the_methods'_highest_and_lowest_ionisation_energies": [1.1e-15, 1.4e-15]}, "kT = 5 eV": {"value": 1e-14, "with_the_methods'_highest_and_lowest_ionisation_energies": [9.6e-15, 1e-14]}, "kT = 10 eV": {"value": 7.3e-14, "with_the_methods'_highest_and_lowest_ionisation_energies": [7e-14, 7.3e-14]}}, "on_G₀W₀'s_levels": {"G₀W₀_levels_[binding_eV,kinetic_eV,electrons,make-up]": [[9.0, 122.2, 4, "72% Mn 3d"], [9.2, 128.7, 2, "76% Mn 3d"], [10.6, 83.5, 2, "35% F 2p, 24% C 2p"], [14.7, 95.4, 2, "99% F 2p"], [14.8, 85.9, 2, "77% F 2p"], [15.2, 64.7, 4, "27% O 2p, 25% C 2s"], [15.2, 90.5, 2, "96% F 2p"], [15.3, 64.8, 2, "28% C 2s, 22% O 2p"], [16.2, 56.0, 4, "68% O 2p, 28% C 2p"], [16.2, 82.2, 4, "87% F 2p"], [16.6, 56.3, 8, "58% O 2p, 29% C 2p"], [17.0, 54.0, 6, "52% O 2p, 32% C 2p"], [18.4, 64.5, 2, "49% F 2p, 22% C 2p"], [19.2, 75.9, 4, "69% F 2p"], [19.4, 71.5, 4, "53% O 2p, 20% O 2s"], [19.7, 69.9, 2, "50% O 2p"], [20.3, 55.1, 2, "28% C 2s, 22% O 2p"], [22.5, 81.1, 2, "55% F 2p, 21% C 2s"], [35.5, 79.0, 8, "57% O 2s"], [37.2, 106.1, 4, "84% F 2s"], [39.5, 91.0, 2, "71% F 2s"], [58.9, 92.9, 6, "98% Mn 3p", "DFT's"], [91.6, 50.7, 2, "94% Mn 3s", "DFT's"], [284.0, 435.5, 10, "99% C 1s", "DFT's"], [526.0, 793.7, 8, "100% O 1s", "DFT's"], [674.5, 1012.8, 6, "100% F 1s", "DFT's"]], "BEB_cross_section_Å²": {"10 eV": 0.164, "12 eV": 0.622, "15 eV": 1.33, "20 eV": 4.22, "30 eV": 10.5, "50 eV": 17.0, "70 eV": 19.6, "100 eV": 20.6, "200 eV": 18.4, "500 eV": 11.9, "1000 eV": 7.54}, "its_peak": {"eV": 104, "Å²": 20.6}, "BEB_rate_coefficient_for_Maxwellian_electrons_m³_per_s": {"kT = 2 eV": 3.1e-16, "kT = 3 eV": 2.4e-15, "kT = 5 eV": 1.7e-14, "kT = 10 eV": 1e-13}, "agreement": "Its first level, at 8.97 eV, is 1% above ωB97M-V's vertical ionisation energy. Its peak is 22% above that on Hartree–Fock's levels, and its rate at kT = 3 eV is 76% above theirs."}, "in_ωB97M-V": {"dipole_moment_D": 2.49, "mean_polarisability_Å³": 15.2}, "atoms_in_ωB97X-D3(BJ)_Å": "Mn 0.000 0.000 0.000; F -0.304 -0.557 2.219; C -0.415 -1.532 1.174; F -1.641 -2.076 1.321; F 0.455 -2.510 1.501; C -1.851 0.321 -0.151; O -2.961 0.498 -0.294; C -0.007 -0.729 -1.655; O -0.025 -1.238 -2.676; C 0.405 1.738 -0.540; O 0.652 2.798 -0.875; C 1.825 -0.435 0.169; O 2.924 -0.711 0.223", "run_times": ["ωB97X-D3(BJ) relaxations of a neutral species, with its vibrations, and its single points in four functionals and with spin–orbit coupling, and its ions at that structure, its Hartree–Fock orbitals and its dipole in small fields, in PySCF (13 atoms): 1,540 s on 16 vCPUs (AMD EPYC).", "ωB97X-D3(BJ) single points of a neutral and its cation, with the neutral's Hartree–Fock orbitals and G0W0 levels, in PySCF (13 atoms): 467 s on 16 vCPUs (AMD EPYC)."]}